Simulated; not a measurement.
{"formula": "ZrAgAuIn", "space_group": "F-43m", "property": "relaxed structure and formation energy", "method": {"name": "r²SCAN", "program": "our DFT code", "known_error": "On alloys and other crystals with few anions or none in our tests, it missed measured formation enthalpies by 0.05 eV per atom and volumes by 1.5% on average. Its competing phases and elements may have used any of our builds. Put on one zero, their energies agreed within 0.13 meV per atom in nine of ten, but about one magnetic run in fifty ended in another state."}, "notes": ["A learned potential took the relaxation's first steps, and DFT finished it. No distortion of lower symmetry was looked for, except any that an order of spins or orbitals brings, so the crystal may be unstable against one.", "The values with spin–orbit coupling rest on a further run, with no atom moved. All the others leave it out. In our tests on six compounds, our DFT code and VASP differed by 0.01 eV per atom on average in the coupling's effect on the formation energy.", "The hull is built from a list of measured and predicted phases of these elements, in the same method. Most of those were relaxed by a learned potential and then loosely by DFT, which in a few left the potential's cell as it was.", "In our tests the cohesive energies of 22 transition metals missed by 0.4 eV per atom on average, and a compound carries its elements' errors in proportion.", "The states at the Fermi level are averaged over about 0.1 eV.", "The formation energy is relative to ω-Zr (lower in r²SCAN than its usual form), fcc Ag, fcc Au and tetragonal In.", "Our list of phases has no other structure of this formula, so none was compared."], "values": {"formation_energy_eV_per_atom": -0.351, "energy_above_hull_meV_per_atom": 112, "cohesive_energy_eV_per_atom": 3.95, "band_gap_eV": 0.0, "states_at_fermi_level_per_eV_per_atom": 0.36, "unenhanced_sommerfeld_coefficient_mJ_per_K2_per_mol_of_atoms": 0.85, "density_g_per_cm3": 10.99, "volume_Å3_per_atom": 19.31, "magnetic_order": "none", "formation_energy_with_spin_orbit_eV_per_atom": -0.366, "band_gap_with_spin_orbit_eV": 0.0, "states_at_fermi_level_with_spin_orbit_per_eV_per_atom": 0.36, "dimensions_of_bonding": 3, "is_polar": false, "nearest_neighbours_Å": {"Ag–In": 2.93, "Au–In": 2.93, "Zr–Ag": 2.93}, "neighbours": {"Zr": "4 Ag at 2.93 Å, 4 Au at 2.93 Å and 6 In at 3.38 Å", "Ag": "4 Zr at 2.93 Å, 4 In at 2.93 Å and 6 Au at 3.38 Å", "Au": "4 In at 2.93 Å, 4 Zr at 2.93 Å and 6 Ag at 3.38 Å", "In": "4 Ag at 2.93 Å, 4 Au at 2.93 Å and 6 Zr at 3.38 Å"}, "lowest_mixture_of_other_formulas": [{"formula": "ZrAuIn", "space_group": "F-43m", "share_of_atoms": 0.75, "formation_energy_eV_per_atom": -0.617, "structure_is_from": "the Materials Project"}, {"formula": "Ag", "share_of_atoms": 0.25}], "energy_above_that_mixture_meV_per_atom": 112}, "structure": {"cell": {"a": 6.76}, "sites": [["Zr", "4a", 0, 0, 0], ["Ag", "4c", 0.25, 0.25, 0.25], ["Au", "4d", 0.75, 0.75, 0.75], ["In", "4b", 0.5, 0.5, 0.5]], "relaxed_in": "r²SCAN", "before_relaxation": {"source": "a calculated one from the Open Quantum Materials Database", "space_group": "F-43m", "cell": {"a": 6.81}, "sites": [["Zr", "4a", 0, 0, 0], ["Ag", "4c", 0.25, 0.25, 0.25], ["Au", "4d", 0.75, 0.75, 0.75], ["In", "4b", 0.5, 0.5, 0.5]]}}, "notes_on_the_results": {"notes": ["No lower state came from starting with parallel or opposed spins."]}, "run_times": {"relaxation_and_ground_state": ["The learned potential PET-MAD, first guess at the structure, which DFT may not use (4 atoms): 17 s on 4 vCPUs (AMD EPYC).", "Our DFT code, r²SCAN single point, 8 runs: from 5 s (4 atoms, 5×5×5 k-mesh, spin-polarised) to 18 s (8 atoms, 256 k-points, spin-polarised, light settings) on 4 vCPUs (AMD EPYC), summing to 66 s.", "Our DFT code, r²SCAN relaxation, 2 runs (4 atoms): 7 s (8×8×8 k-mesh, 4 steps) and 16 s (14×14×14 k-mesh, 3 steps) on 4 vCPUs (AMD EPYC).", "Our DFT code, r²SCAN single point with band energies (4 atoms, 8×8×8 k-mesh, bands at 108 k-points): 9 s on 4 vCPUs (AMD EPYC).", "Our DFT code, r²SCAN single point with density of states (4 atoms, 12×12×12 k-mesh): 10 s on 4 vCPUs (AMD EPYC).", "Our DFT code, r²SCAN+SOC single point with density of states (4 atoms, 12×12×12 k-mesh): 11 s on 16 vCPUs (AMD EPYC).", "Together these used 11 vCPU-minutes."]}}